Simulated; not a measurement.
{"formula": "SrNiPdIn5", "space_group": "Imm2", "property": "plasma frequency and Fermi velocity", "method": {"name": "r²SCAN", "program": "The DFT code and BoltzTraP2 26.3.1", "known_error": "In our tests on 28 metals, its plasma frequencies missed the measured ones by 13% in the median and were mostly too high, most of all in the magnets Fe and FeSn, at 1.7 and 2.6 times the measured."}, "notes": ["BoltzTraP2 interpolated the bands from 524 irreducible k-points. The sums over the Fermi surface are at 300 K, without spin–orbit coupling. The plasma frequency is Drude's, unscreened. All electrons are taken to have one mean free path λ, which isn't calculated. Correlations that make electrons heavier are left out."], "structure": {"cell": {"a": 4.354, "b": 7.823, "c": 10.748}, "sites": [["Sr", "2a", 0, 0, 0], ["Ni", "2b", 0, 0.5, 0.2354], ["Pd", "2b", 0, 0.5, 0.76], ["In", "2b", 0, 0.5, 0.0031], ["In", "4d", 0, 0.1898, 0.6557], ["In", "4d", 0, 0.2039, 0.345]], "relaxed_in": "r²SCAN", "starting_structure": "a calculated one from the Open Quantum Materials Database"}, "values": {"plasma_frequency_eV": 4.49, "rms_fermi_velocity_1e5_m_per_s": 7.75, "resistivity_times_mean_free_path_1e-16_ohm_m2": 20.1, "lowest_plasma_frequency_eV": 3.98, "highest_plasma_frequency_eV": 5.0, "resistivity_times_mean_free_path_along_best_axis_1e-16_ohm_m2": 16.5, "resistivity_times_mean_free_path_along_worst_axis_1e-16_ohm_m2": 25.2}, "ground_state": {"method": "r²SCAN", "program": "dft", "energy_above_hull_meV_per_atom": 33, "magnetic_order": "none"}, "notes_on_the_results": {"notes": ["The plasma frequency is 5.00 eV along a, 4.44 along c and 3.98 along b, with a root mean square of 4.49. On their own k-mesh, these sums have 0.29 states per eV and atom at the Fermi level.", "The resistivity times λ is 16.5 × 10⁻¹⁶ Ω m² along a, 20.5 along c and 25.2 along b, with a harmonic mean of 20.1."]}, "run_times": {"this_property": ["r²SCAN single point with band energies (8 atoms, 288 k-points, bands at 78 k-points): 32 s on 4 vCPUs (AMD EPYC).", "r²SCAN single point with band energies, 4 runs (8 atoms, 288 k-points): from 24 s (bands at 188 k-points) to 36 s (bands at 524 k-points) on 16 vCPUs (AMD EPYC), summing to 2.0 min.", "BoltzTraP2, band interpolation and Boltzmann transport, 3 runs (8 atoms, 6 bands): from 9 s (78 irreducible k-points) to 11 s (524 irreducible k-points) on 4 vCPUs (AMD EPYC), summing to 29 s.", "Together these used 36 vCPU-minutes."]}}